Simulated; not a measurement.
{"fragment": "chain-C6", "formula": "C6", "abbreviations": {"chain-C6": "a chain of bare carbon atoms, C6"}, "face": "CoSi₂(111)", "about": "Part of a survey of atoms and small clusters of C, B, Si and P, some with N or O, which a precursor or co-reactant might leave in the thermal atomic layer deposition of CoSi2 on itself. The slab was cut from the crystal at rev-vdW-DF2's lattice (a = 5.349 Å), and is 10.7 Å thick, with its lowest 50% of atoms held and Si outermost. In rev-vdW-DF2 it had the lowest surface energy of 18 endings of 9 low-index faces that aren't polar, each in its smallest cell, at chemical potentials midway between those of the film's equilibria with its two neighbouring solids. In rev-vdW-DF2's tests of this slab with Cl, CO and an adatom, a finer k-mesh than the energies' moved an energy of adsorption by up to 0.02 eV (1.6%), a wider cell (where the site was the same) by 0.01 eV (1.2%), and more held layers by 0.09 eV (7.5%), where the percentages are of those energies' mean size.", "method": "Plane-wave PAW DFT. rev-vdW-DF2 made the structures and vibrations, from starts that learned potentials proposed, and r²SCAN+rVV10, optB88-vdW and RPBE are single points on those structures. optB88-vdW is close kin to rev-vdW-DF2, so their agreement shows little, and RPBE has no dispersion, so it binds large fragments too weakly. A star marks what is adsorbed. Each fragment is alone in its cell on a clean face, where a film that grows is crowded and rough. Energies are electronic, with no zero-point energy unless they say so. The slab is Co36Si72, with its lowest 54 atoms held, in a cell of 1.12 nm² by 27.5 Å, with a dipole correction. Its k-mesh is 2×2 shifted for structures and 3×3 shifted for energies, which are extrapolated from a Gaussian smearing of 0.2 eV. Each energy had a search for lower electronic states. rev-vdW-DF2's also tested for a magnet, and the other methods have spin only where it found one. Free molecules and solids were relaxed in rev-vdW-DF2 too, in cells and meshes of their own, and each method has one cutoff for them and the slab. Atoms count as bonded within 1.22 times the sum of their covalent radii plus 0.1 Å, and hollows of different stacking aren't told apart. Wavenumbers are with the slab held still, so by the reduced mass the stretch of a bond to one of its atoms is too low, by up to about half where that atom is much the lighter.", "search": "The learned potential PET-MAD relaxed 112 starts, which were made by docking it at random sites. It then tried 96 changes to the lowest. Another learned potential relaxed 144 more starts. DFT relaxed 5 of the proposed structures.", "known_errors": ["Against 9 binding energies of H, O and small molecules on Ru, Rh and Ir, derived from measurements, the mean absolute error was 0.33 eV (29% of the mean size) in rev-vdW-DF2, 0.49 (43%) in r²SCAN+rVV10, 0.33 (29%) in optB88-vdW and 0.29 (25%) in RPBE. In rev-vdW-DF2, all of them were too strong. RPBE's error is mostly that of NH₃ and two alkanes, which it binds too weakly or not at all. In rev-vdW-DF2, 7 differences between them of over 0.2 eV (0.61 on average) were 25% off, and 100% had the right sign. So rev-vdW-DF2 missed our pass mark (0.2 eV and 25%, with differences under 50% off and 85% right in sign). Trends between faces are barely tested. No measured case had a halogen, a precursor or a large ligand, or was on Mo or a compound.", "No measured case had B, Si, P, a bare cluster or a C–C scission, and the error in an energy of formation grows with each atom.", "A random 75 early fragments were searched again, about three times as hard and from another seed. In rev-vdW-DF2 that found a state over 0.1 eV lower (3% of a mean formation energy) in 6 of them, by at most 0.8 eV. The larger ones among them had had about 50 to 65 starts on PET-MAD, where later ones have 112."], "first_starts_that_became_something_else_on_PET-MAD": {"ring-C6*": 3, "cyclo[C(CCC)CC]*": 1}, "formation_energy_eV": {"reaction": "6 CH4(g) → chain-C6* + 12 H2(g)", "rev-vdW-DF2": 11.56, "r²SCAN+rVV10": 12.68, "optB88-vdW": 11.62, "RPBE": 13.33, "range": "1.77 eV, 14% of their mean size (1.12 eV without RPBE)", "signs": "agree"}, "formation_energy_per_atom_eV": {"rev-vdW-DF2": 1.93, "r²SCAN+rVV10": 2.11, "optB88-vdW": 1.94, "RPBE": 2.22}, "in_rev-vdW-DF2": {"bonded": "C to 2 Co and 2 Si; C to 1 Co and 1 Si (×4); C to 1 Si", "bonds_to_the_slab_Å": {"C1–Si(s)": [1.85, 1.97], "C1–Co(s)": [2.0, 2.1], "C2–Si(s)": [1.91], "C2–Co(s)": [2.16], "C3–Si(s)": [1.9], "C3–Co(s)": [1.99], "C4–Si(s)": [1.86], "C4–Co(s)": [2.13], "C5–Si(s)": [1.89], "C6–Si(s)": [1.86], "C6–Co(s)": [1.96]}, "own_bonds_Å": {"C1–C2": 1.49, "C2–C3": 1.46, "C3–C4": 1.47, "C4–C5": 1.47, "C5–C6": 1.38}, "bader_charge_e": -5.25, "bader_charges_e": {"C1": -1.45, "C2": -0.71, "C3": -0.73, "C4": -0.75, "C5": -0.65, "C6": -0.96}, "work_function_eV": {"clean": 5.15, "with_it": 4.99}, "d_band_centre_of_the_bonded_atoms_when_clean_eV": -1.26, "largest_move_of_a_slab_atom_Å": 0.99, "poses_and_their_eV_above_it_on_the_structures_mesh": [["C to 2 Co and 2 Si; C to 1 Co and 1 Si (×4); C to 1 Si", 0.0], ["C to 1 Co and 1 Si (×3); C to 1 Co; C to 1 Si; C to 1 Co and 2 Si", 0.08], ["C to 1 Co and 1 Si (×4); C to 1 Si (×2)", 0.3], ["C to 2 Co and 2 Si; C to 1 Co and 1 Si (×5)", 0.36], ["C to 1 Co and 1 Si (×2); C to 1 Co (×2)", 0.61]], "structure_Å": "C1 0.00 0.00 0.25; C2 1.31 -0.34 0.86; C3 1.68 -1.72 1.17; C4 3.13 -1.87 1.26; C5 3.97 -0.70 1.53; C6 5.27 -0.68 1.08; Si(s) 0.52 -0.50 -1.59; Co(s) -1.30 -1.46 -0.52; Co(s) 0.37 1.73 -0.68; Si(s) -1.69 0.74 0.29; Co(s) 2.37 -1.44 -0.68; Si(s) 2.92 0.69 0.80; Si(s) 0.43 -2.80 0.22; Si(s) 4.23 -2.85 0.12; Co(s) 6.06 -1.59 -0.47; Si(s) 5.99 0.78 0.17"}, "notes_on_the_results": {"doubts": ["It moves an atom of the slab by 0.99 Å, so it doesn't simply lie on the face as that was cut."]}, "run_times": ["a search for a fragment's poses with the learned potential PET-MAD (114 atoms): 749 s on 16 vCPUs (Intel Xeon).", "relaxations with a learned potential, and not DFT (114 atoms): 22 s on one shared H100.", "rev-vdW-DF2 relaxation of a slab, 6 runs (108 to 114 atoms): 32 to 152 s each on 16 vCPUs (AMD EPYC, Intel Xeon).", "rev-vdW-DF2 single point on a slab, with a search for lower electronic states, 4 runs (108 to 114 atoms): 19 to 1,144 s each on 16 vCPUs (AMD EPYC, Intel Xeon).", "r²SCAN+rVV10 single point on a slab, with a search for lower electronic states, 2 runs (108 to 114 atoms): 115 to 704 s each on 16 vCPUs (AMD EPYC, Intel Xeon).", "optB88-vdW single point on a slab, with a search for lower electronic states, 2 runs (108 to 114 atoms): 45 to 152 s each on 16 vCPUs (AMD EPYC, Intel Xeon).", "RPBE single point on a slab, with a search for lower electronic states, 2 runs (108 to 114 atoms): 34 to 38 s each on 16 vCPUs (AMD EPYC).", "rev-vdW-DF2 force constants of an adsorbate by finite differences in the DFT code (114 atoms): 1,075 s on 16 vCPUs (Intel Xeon)."]}